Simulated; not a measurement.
{"formula": "Zr4CoZn3", "space_group": "P4/mmm", "property": "magnetic moments under pressure", "method": {"name": "r²SCAN, from cells of slightly less and more volume with the shape and atoms relaxed, at 0 K", "program": "dft", "known_error": "In our tests of r²SCAN on three strongly magnetic metals, the net moment's fall with pressure was within 12% of the measured one in two of them, but three times too small in YFe₂, and in 29 crystals whose d ln m/d ln V was 1 or more, another meta-GGA found no magnetic order in half, and typically differed by a factor of two in the rest."}, "notes": ["The remaining notes are on the crystal's structure and ground state.", "r²SCAN puts the magnetic metals Cr, Fe and Co too low in energy beside many of their compounds, so one that has been made can seem unstable, most of all where that element is among its competing phases.", "r²SCAN can give a metal moments that are too large, or that the real one lacks, and can choose the wrong order."], "values": {"log_moment_slope_with_log_volume": 0.88, "hydrostatic_bulk_modulus_GPa": 117}, "structure": {"cell": {"a": 3.28, "c": 13.328}, "sites": [["Zr", "2g", 0, 0, 0.1182], ["Zr", "2g", 0, 0, 0.3727], ["Co", "1c", 0.5, 0.5, 0], ["Zn", "1d", 0.5, 0.5, 0.5], ["Zn", "2h", 0.5, 0.5, 0.2453]], "relaxed_in": "r²SCAN", "starting_structure": "a calculated one from the Alexandria database"}, "ground_state": {"method": "r²SCAN", "program": "dft", "energy_above_hull_meV_per_atom": 12, "magnetic_order": "antiferromagnetic"}, "notes_on_the_results": {"notes": ["With 2% less and more volume (steps of 0.02 in ln V), and the shape and atoms relaxed, in the same magnetic order, the pressure changes by +2.44 and −2.25 GPa, which is a bulk modulus of 117 GPa. Each 1% of volume changes a by 0.33% and c by 0.34%.", "The integral of the spin density's size, which is 0.29 μB per atom, changes by −1.76% when squeezed and by +1.75% when stretched, so d ln m/d ln V is 0.88."]}, "run_times": {"this_property": ["r²SCAN relaxation in a fixed cell, 5 runs (16 atoms, 324 k-points, spin-polarised): from 22 s (1 step) to 67 s (3 steps) on 16 vCPUs (Intel Xeon), summing to 4.1 min."]}}